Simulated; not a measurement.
{"material": "amorphous BaO on InP", "family": "amorphous insulators on silicon, germanium and other cubic channels", "design": {"channel": "InP", "host": "Ba", "guest": null, "share": 0.1, "nitrogen": 0}, "what": "one periodic stack of amorphous BaO and InP(001), with two interfaces", "formula": "Ba61In48O73P40", "method": "A stack is periodic, with two abrupt interfaces on InP(001), and has no native oxide, interlayer, hydrogen or fixed charge. Both of the channel's faces end in In. The insulator has just enough extra anions to take the electrons of the faces' cut bonds. The insulator was melted and quenched between the faces by the learned potential PET-MAD, with every mass set to 25 u, under restraints that keep the channel whole, its back bonds free of anions, the anions apart and the film unpolarised. Then r²SCAN relaxed it for up to about eight steps at one k-point, with the channel's inner planes held, and lined up the two sides by the potentials at their atoms. The insulator's edges are medians over 6 cells of the glass alone, which PET-MAD quenched and r²SCAN relaxed. They are from PBE0 with 1/ε∞ of exact exchange, in one snapshot of PET-MAD's zero-point and 300 K vibrations. The channel's edges are HSE06's at r²SCAN's lattice, with the valence edge raised as spin–orbit coupling raises r²SCAN's. The code is our DFT code, but for the channel's lattice and spin–orbit shift and the glass's ε∞, which are VASP's.", "check_against_measurements": {"summary": "This method failed its check, against internal photoemission from one group on 12 channels and photoemission from seven groups on silicon. Between channels, a change in the insulator's conduction edge over the channel's valence edge was 0.68 eV off (root mean square), where 0.5 was allowed and predicting no change gives 0.70. A change of insulator was 0.69 eV off for electrons, against 0.64, and 0.87 for holes, against 0.92. Without silica, both were about twice as far off as predicting no change. Against internal photoemission, the conduction edges of insulators other than silica lay 0.5 eV too low on silicon, on average, and 0.5 eV too high on germanium. Barriers for holes were 0.7 eV too high on average, and Al₂O₃'s and HfO₂'s on silicon 0.9 to 2.3 eV too high. Nine of the alloy channels weren't compared, SiGe among them. The channel's gap, which the barrier for electrons subtracts, is unchecked, as are the density, the permittivity and the bonds.", "properties": {}}, "caveats": ["The potential feels no long-range field, and it sets where the ions near the interface end up, and so the interface's dipole. Melting eight pairs again in r²SCAN moved their mean barriers by up to 0.7 eV, and the standard errors leave that out.", "A stack has a gap if r²SCAN gives it over 0.3 eV at its one k-point. The others are averaged in, and the mean is unsound if they are the majority.", "By our own rule, a cell is partly crystallised if its cations' strongest Bragg peak is over half a perfect crystal's. Glassy ones have 0.15 to 0.4 of it, and some lie between.", "The hybrid's gaps of these glasses can miss those of real films by about 2 eV either way. Silica's is 9.9 eV against a measured 8.9 (Afanas'ev and Stesmans, 2000)."], "this_stack": {"electron_barrier_ev": 1.875, "hole_barrier_ev": 0.492, "r2scan_gap_at_one_k_point_ev": 0.817}, "mean_of_all_stacks": {"electron_barrier_ev": 1.563, "hole_barrier_ev": 0.804, "percent_with_a_gap": 100.0}, "partly_crystallised": false, "strongest_bragg_peak_of_the_cations": 0.413, "mean_atom_of_the_channel_faces": {"bonds_to_insulator_anions": 2.0, "bonds_to_insulator_cations": 0.0, "bonds_along_the_face": 0.0, "share_with_under_four_bonds": 0.0}, "largest_force_left_ev_angstrom": 0.32, "quench_ps": 13.8, "structure_from_learned_potential": {"lattice_angstrom": [[11.81, 0.0, 0.0], [0.0, 11.81, 0.0], [0.0, 0.0, 40.533]], "sites_fractional": [["In", 0.9513, 0.9539, 0.3698], ["In", 0.2847, 0.2949, 0.3657], ["In", 0.987, 0.4874, 0.3614], ["In", 0.2092, 0.7126, 0.3656], ["In", 0.5408, 0.0326, 0.3672], ["In", 0.7614, 0.2595, 0.3636], ["In", 0.51, 0.5184, 0.3646], ["In", 0.7328, 0.7358, 0.3643], ["P", 0.128, 0.3712, 0.3284], ["P", 0.3827, 0.1321, 0.3322], ["P", 0.1145, 0.8719, 0.3324], ["P", 0.3691, 0.6296, 0.3292], ["P", 0.6259, 0.3795, 0.3293], ["P", 0.8788, 0.1166, 0.3309], ["P", 0.6229, 0.8789, 0.3296], ["P", 0.8675, 0.6225, 0.3277], ["In", 0.0005, 0.2443, 0.2921], ["In", 0.2503, 0.0013, 0.2943], ["In", 0.9981, 0.749, 0.2918], ["In", 0.2506, 0.5007, 0.2912], ["In", 0.5012, 0.2514, 0.2918], ["In", 0.7505, 0.0003, 0.2917], ["In", 0.4971, 0.7527, 0.292], ["In", 0.7477, 0.4985, 0.2906], ["P", 0.125, 0.125, 0.2549], ["P", 0.375, 0.375, 0.2549], ["P", 0.125, 0.625, 0.2549], ["P", 0.375, 0.875, 0.2549], ["P", 0.625, 0.125, 0.2549], ["P", 0.875, 0.375, 0.2549], ["P", 0.625, 0.625, 0.2549], ["P", 0.875, 0.875, 0.2549], ["In", 0.0, 0.0, 0.2185], ["In", 0.25, 0.25, 0.2185], ["In", 0.0, 0.5, 0.2185], ["In", 0.25, 0.75, 0.2185], ["In", 0.5, 0.0, 0.2185], ["In", 0.75, 0.25, 0.2185], ["In", 0.5, 0.5, 0.2185], ["In", 0.75, 0.75, 0.2185], ["P", 0.125, 0.375, 0.1821], ["P", 0.375, 0.125, 0.1821], ["P", 0.125, 0.875, 0.1821], ["P", 0.375, 0.625, 0.1821], ["P", 0.625, 0.375, 0.1821], ["P", 0.875, 0.125, 0.1821], ["P", 0.625, 0.875, 0.1821], ["P", 0.875, 0.625, 0.1821], ["In", 0.0, 0.25, 0.1457], ["In", 0.25, 0.0, 0.1457], ["In", 0.0, 0.75, 0.1457], ["In", 0.25, 0.5, 0.1457], ["In", 0.5, 0.25, 0.1457], ["In", 0.75, 0.0, 0.1457], ["In", 0.5, 0.75, 0.1457], ["In", 0.75, 0.5, 0.1457], ["P", 0.125, 0.125, 0.1093], ["P", 0.375, 0.375, 0.1093], ["P", 0.125, 0.625, 0.1093], ["P", 0.375, 0.875, 0.1093], ["P", 0.625, 0.125, 0.1093], ["P", 0.875, 0.375, 0.1093], ["P", 0.625, 0.625, 0.1093], ["P", 0.875, 0.875, 0.1093], ["In", 0.0021, 0.9994, 0.0699], ["In", 0.2471, 0.2473, 0.0724], ["In", 0.9971, 0.5041, 0.0734], ["In", 0.2508, 0.751, 0.0729], ["In", 0.5007, 0.9998, 0.0726], ["In", 0.7489, 0.2508, 0.0728], ["In", 0.4982, 0.5019, 0.0744], ["In", 0.751, 0.7559, 0.0719], ["P", 0.1202, 0.3767, 0.0372], ["P", 0.3733, 0.1202, 0.0345], ["P", 0.1419, 0.8752, 0.032], ["P", 0.3778, 0.6234, 0.0368], ["P", 0.62, 0.3802, 0.0375], ["P", 0.8681, 0.1313, 0.0323], ["P", 0.6296, 0.8841, 0.0334], ["P", 0.879, 0.6325, 0.0343], ["In", 0.9596, 0.2993, 0.0015], ["In", 0.3067, 0.9663, 0.9937], ["In", 0.045, 0.7138, 0.0], ["In", 0.2593, 0.4886, 0.0023], ["In", 0.4857, 0.2655, 0.002], ["In", 0.7067, 0.0473, 0.9953], ["In", 0.5129, 0.738, 0.0016], ["In", 0.7341, 0.5141, 0.002], ["O", 0.7792, 0.9923, 0.9523], ["Ba", 0.0239, 0.0281, 0.4999], ["O", 0.3685, 0.3753, 0.9762], ["O", 0.799, 0.9734, 0.7142], ["O", 0.681, 0.5216, 0.8171], ["O", 0.4276, 0.2717, 0.8997], ["Ba", 0.0817, 0.8374, 0.5953], ["Ba", 0.2765, 0.8203, 0.6745], ["Ba", 0.7402, 0.9071, 0.5262], ["O", 0.183, 0.2091, 0.8131], ["Ba", 0.438, 0.8334, 0.7455], ["Ba", 0.0221, 0.2557, 0.8544], ["Ba", 0.7693, 0.4954, 0.7597], ["O", 0.712, 0.4449, 0.4866], ["O", 0.9277, 0.824, 0.6379], ["Ba", 0.3274, 0.1576, 0.6706], ["Ba", 0.6936, 0.3236, 0.6626], ["Ba", 0.0738, 0.3907, 0.7762], ["O", 0.4441, 0.5986, 0.8829], ["Ba", 0.2058, 0.5719, 0.853], ["Ba", 0.979, 0.9791, 0.6842], ["Ba", 0.7387, 0.7565, 0.6154], ["Ba", 0.2419, 0.4712, 0.6844], ["O", 0.5755, 0.8622, 0.4867], ["O", 0.0942, 0.5962, 0.3872], ["Ba", 0.7177, 0.9825, 0.4407], ["Ba", 0.0851, 0.4137, 0.5072], ["O", 0.3939, 0.4152, 0.3904], ["O", 0.8418, 0.1738, 0.6557], ["O", 0.5263, 0.2226, 0.7997], ["O", 0.3708, 0.6093, 0.7173], ["Ba", 0.8117, 0.5116, 0.4406], ["O", 0.182, 0.6373, 0.6453], ["O", 0.5291, 0.8135, 0.6634], ["Ba", 0.7214, 0.4727, 0.5726], ["O", 0.6967, 0.2567, 0.5711], ["O", 0.0283, 0.2599, 0.9567], ["Ba", 0.2155, 0.7788, 0.9343], ["Ba", 0.5043, 0.419, 0.4999], ["Ba", 0.9939, 0.6621, 0.6772], ["O", 0.0042, 0.7926, 0.9561], ["O", 0.9177, 0.8292, 0.4907], ["O", 0.8558, 0.4044, 0.8851], ["Ba", 0.8481, 0.1385, 0.7611], ["Ba", 0.8011, 0.2661, 0.5115], ["Ba", 0.5219, 0.6922, 0.5275], ["O", 0.2395, 0.2229, 0.4096], ["Ba", 0.5275, 0.1568, 0.7399], ["Ba", 0.8476, 0.5872, 0.8505], ["O", 0.844, 0.4083, 0.9764], ["Ba", 0.9271, 0.6502, 0.5251], ["O", 0.3287, 0.2869, 0.7263], ["Ba", 0.2165, 0.1193, 0.755], ["O", 0.016, 0.0042, 0.4142], ["O", 0.2337, 0.0182, 0.9506], ["Ba", 0.0053, 0.4667, 0.9298], ["O", 0.6273, 0.6294, 0.9752], ["O", 0.0328, 0.1561, 0.7279], ["Ba", 0.5218, 0.0889, 0.9136], ["O", 0.8787, 0.3193, 0.7953], ["O", 0.6584, 0.1482, 0.3908], ["Ba", 0.7587, 0.8497, 0.7603], ["Ba", 0.0125, 0.4757, 0.6044], ["O", 0.0139, 0.025, 0.5659], ["Ba", 0.5857, 0.0277, 0.8239], ["O", 0.3669, 0.0993, 0.5681], ["O", 0.2216, 0.9909, 0.4744], ["O", 0.6421, 0.6704, 0.7434], ["Ba", 0.0178, 0.7714, 0.44], ["O", 0.4097, 0.594, 0.4711], ["O", 0.0906, 0.6316, 0.5678], ["O", 0.483, 0.4723, 0.5617], ["Ba", 0.0252, 0.2211, 0.4216], ["Ba", 0.4959, 0.2564, 0.586], ["O", 0.6763, 0.9534, 0.6011], ["Ba", 0.173, 0.1354, 0.5926], ["O", 0.1513, 0.5945, 0.9751], ["Ba", 0.6495, 0.9977, 0.6675], ["O", 0.4593, 0.9291, 0.8708], ["Ba", 0.7053, 0.3101, 0.8334], ["O", 0.7897, 0.0692, 0.4887], ["Ba", 0.1669, 0.6815, 0.7624], ["Ba", 0.2371, 0.2456, 0.9317], ["Ba", 0.2974, 0.5982, 0.5872], ["Ba", 0.7932, 0.7772, 0.9492], ["Ba", 0.0123, 0.0291, 0.9528], ["O", 0.348, 0.4901, 0.807], ["Ba", 0.998, 0.2942, 0.6823], ["Ba", 0.3979, 0.0339, 0.5064], ["O", 0.8109, 0.5078, 0.632], ["O", 0.5285, 0.1837, 0.6522], ["Ba", 0.2464, 0.9874, 0.416], ["O", 0.0037, 0.2541, 0.4808], ["O", 0.5808, 0.9651, 0.7653], ["O", 0.7474, 0.7588, 0.8899], ["O", 0.3947, 0.7682, 0.5706], ["Ba", 0.5639, 0.6312, 0.6893], ["O", 0.2237, 0.9753, 0.6332], ["O", 0.804, 0.0, 0.8089], ["Ba", 0.3594, 0.2963, 0.8361], ["O", 0.4796, 0.9905, 0.4131], ["Ba", 0.494, 0.6326, 0.8219], ["O", 0.6909, 0.1339, 0.878], ["O", 0.9349, 0.4167, 0.5497], ["O", 0.1503, 0.3896, 0.8905], ["O", 0.3149, 0.7938, 0.7963], ["Ba", 0.4941, 0.452, 0.9225], ["Ba", 0.8068, 0.2299, 0.9234], ["O", 0.8793, 0.3712, 0.3889], ["O", 0.9712, 0.1035, 0.8962], ["Ba", 0.8259, 0.1066, 0.5959], ["Ba", 0.2646, 0.9145, 0.8439], ["O", 0.0062, 0.5628, 0.4672], ["O", 0.8401, 0.8356, 0.3938], ["O", 0.4139, 0.8412, 0.9709], ["O", 0.0404, 0.5717, 0.8087], ["O", 0.3609, 0.0106, 0.7161], ["O", 0.2659, 0.7511, 0.4126], ["O", 0.6563, 0.36, 0.7249], ["O", 0.1815, 0.7668, 0.8774], ["O", 0.098, 0.8022, 0.7127], ["Ba", 0.2525, 0.5389, 0.4338], ["Ba", 0.4804, 0.7621, 0.4361], ["Ba", 0.5342, 0.7725, 0.9043], ["Ba", 0.4665, 0.2225, 0.4265], ["O", 0.1582, 0.3032, 0.641], ["Ba", 0.4487, 0.437, 0.7532], ["Ba", 0.448, 0.9323, 0.6029], ["O", 0.0592, 0.4859, 0.7176], ["O", 0.4583, 0.2223, 0.4842], ["Ba", 0.8389, 0.9654, 0.8687], ["O", 0.7334, 0.6959, 0.555], ["O", 0.6189, 0.6316, 0.3913], ["O", 0.5966, 0.167, 0.9736]]}, "structure_after_r2scan": {"lattice_angstrom": [[11.81, 0.0, 0.0], [0.0, 11.81, 0.0], [0.0, 0.0, 40.533]], "sites_fractional": [["In", 0.9536, 0.9605, 0.3683], ["In", 0.29, 0.2919, 0.3682], ["In", 0.9901, 0.488, 0.3614], ["In", 0.2114, 0.7151, 0.3661], ["In", 0.5399, 0.0343, 0.3698], ["In", 0.7636, 0.2594, 0.3632], ["In", 0.5137, 0.5173, 0.3656], ["In", 0.7368, 0.7358, 0.3633], ["P", 0.1328, 0.3699, 0.329], ["P", 0.3847, 0.1326, 0.3325], ["P", 0.1174, 0.8743, 0.3322], ["P", 0.3713, 0.6285, 0.3297], ["P", 0.6269, 0.3796, 0.3288], ["P", 0.8785, 0.1186, 0.3289], ["P", 0.6209, 0.8802, 0.3302], ["P", 0.871, 0.6218, 0.3267], ["In", 0.0033, 0.2462, 0.2925], ["In", 0.2522, 0.0033, 0.2951], ["In", 0.0006, 0.7509, 0.2922], ["In", 0.2517, 0.5007, 0.2921], ["In", 0.5011, 0.2512, 0.2924], ["In", 0.7487, 0.9995, 0.2921], ["In", 0.4968, 0.7529, 0.2928], ["In", 0.7483, 0.4984, 0.2907], ["P", 0.125, 0.125, 0.2549], ["P", 0.375, 0.375, 0.2549], ["P", 0.125, 0.625, 0.2549], ["P", 0.375, 0.875, 0.2549], ["P", 0.625, 0.125, 0.2549], ["P", 0.875, 0.375, 0.2549], ["P", 0.625, 0.625, 0.2549], ["P", 0.875, 0.875, 0.2549], ["In", 0.0, 0.0, 0.2185], ["In", 0.25, 0.25, 0.2185], ["In", 0.0, 0.5, 0.2185], ["In", 0.25, 0.75, 0.2185], ["In", 0.5, 0.0, 0.2185], ["In", 0.75, 0.25, 0.2185], ["In", 0.5, 0.5, 0.2185], ["In", 0.75, 0.75, 0.2185], ["P", 0.125, 0.375, 0.1821], ["P", 0.375, 0.125, 0.1821], ["P", 0.125, 0.875, 0.1821], ["P", 0.375, 0.625, 0.1821], ["P", 0.625, 0.375, 0.1821], ["P", 0.875, 0.125, 0.1821], ["P", 0.625, 0.875, 0.1821], ["P", 0.875, 0.625, 0.1821], ["In", 0.0, 0.25, 0.1457], ["In", 0.25, 0.0, 0.1457], ["In", 0.0, 0.75, 0.1457], ["In", 0.25, 0.5, 0.1457], ["In", 0.5, 0.25, 0.1457], ["In", 0.75, 0.0, 0.1457], ["In", 0.5, 0.75, 0.1457], ["In", 0.75, 0.5, 0.1457], ["P", 0.125, 0.125, 0.1093], ["P", 0.375, 0.375, 0.1093], ["P", 0.125, 0.625, 0.1093], ["P", 0.375, 0.875, 0.1093], ["P", 0.625, 0.125, 0.1093], ["P", 0.875, 0.375, 0.1093], ["P", 0.625, 0.625, 0.1093], ["P", 0.875, 0.875, 0.1093], ["In", 0.0012, 0.9996, 0.0694], ["In", 0.2467, 0.2471, 0.0719], ["In", 0.9975, 0.5037, 0.0729], ["In", 0.2499, 0.7514, 0.0725], ["In", 0.5005, 0.0, 0.0721], ["In", 0.7489, 0.2505, 0.0724], ["In", 0.4985, 0.5013, 0.0741], ["In", 0.7511, 0.7562, 0.0713], ["P", 0.1193, 0.3757, 0.0365], ["P", 0.3726, 0.1202, 0.034], ["P", 0.1402, 0.8752, 0.0318], ["P", 0.3771, 0.6228, 0.0368], ["P", 0.619, 0.3791, 0.0371], ["P", 0.8662, 0.1313, 0.0319], ["P", 0.6291, 0.8849, 0.0328], ["P", 0.8791, 0.632, 0.0341], ["In", 0.9572, 0.2991, 0.0002], ["In", 0.304, 0.9658, 0.9931], ["In", 0.0438, 0.7145, 0.9988], ["In", 0.2587, 0.4891, 0.0016], ["In", 0.4845, 0.2655, 0.0007], ["In", 0.7042, 0.0491, 0.9939], ["In", 0.5109, 0.738, 0.0011], ["In", 0.7326, 0.5143, 0.0017], ["O", 0.7763, 0.9945, 0.9511], ["Ba", 0.9957, 0.0342, 0.504], ["O", 0.3673, 0.3753, 0.9754], ["O", 0.8273, 0.8911, 0.7072], ["O", 0.6861, 0.5271, 0.8141], ["O", 0.4247, 0.27, 0.8981], ["Ba", 0.0821, 0.8313, 0.593], ["Ba", 0.2662, 0.775, 0.6669], ["Ba", 0.689, 0.9204, 0.527], ["O", 0.1739, 0.2311, 0.8123], ["Ba", 0.4466, 0.8561, 0.7362], ["Ba", 0.0164, 0.2606, 0.8541], ["Ba", 0.7524, 0.4851, 0.7544], ["O", 0.6699, 0.4002, 0.4672], ["O", 0.9221, 0.7824, 0.6289], ["Ba", 0.3014, 0.1526, 0.6723], ["Ba", 0.6435, 0.3243, 0.6588], ["Ba", 0.051, 0.4005, 0.7751], ["O", 0.4508, 0.5884, 0.8795], ["Ba", 0.2066, 0.5698, 0.8516], ["Ba", 0.01, 0.9665, 0.6845], ["Ba", 0.7181, 0.7636, 0.6137], ["Ba", 0.1885, 0.4589, 0.6833], ["O", 0.5078, 0.8706, 0.4973], ["O", 0.0987, 0.5952, 0.3867], ["Ba", 0.7695, 0.9807, 0.44], ["Ba", 0.0554, 0.4386, 0.5131], ["O", 0.4016, 0.4119, 0.3915], ["O", 0.7866, 0.1638, 0.6598], ["O", 0.5213, 0.2162, 0.8027], ["O", 0.3424, 0.6187, 0.7104], ["Ba", 0.7908, 0.5147, 0.436], ["O", 0.1423, 0.6172, 0.6425], ["O", 0.5214, 0.8249, 0.6677], ["Ba", 0.6802, 0.4813, 0.5757], ["O", 0.6749, 0.2625, 0.5696], ["O", 0.0235, 0.2593, 0.9555], ["Ba", 0.2134, 0.7838, 0.9326], ["Ba", 0.4828, 0.4251, 0.4997], ["Ba", 0.951, 0.6781, 0.6833], ["O", 0.0, 0.7909, 0.955], ["O", 0.8781, 0.8411, 0.4816], ["O", 0.8543, 0.4022, 0.8841], ["Ba", 0.841, 0.1183, 0.7621], ["Ba", 0.7786, 0.2787, 0.5102], ["Ba", 0.4689, 0.7029, 0.5363], ["O", 0.2348, 0.2283, 0.4114], ["Ba", 0.5121, 0.1844, 0.7411], ["Ba", 0.8464, 0.5908, 0.8486], ["O", 0.8411, 0.4081, 0.9759], ["Ba", 0.8915, 0.671, 0.5251], ["O", 0.2891, 0.3075, 0.725], ["Ba", 0.2015, 0.1379, 0.7554], ["O", 0.9923, 0.0255, 0.4134], ["O", 0.2303, 0.0161, 0.9502], ["Ba", 0.0008, 0.4697, 0.9288], ["O", 0.6259, 0.6298, 0.9752], ["O", 0.0163, 0.1389, 0.725], ["Ba", 0.5243, 0.0868, 0.9094], ["O", 0.8617, 0.3057, 0.7922], ["O", 0.6636, 0.1471, 0.3902], ["Ba", 0.7624, 0.8255, 0.7596], ["Ba", 0.9722, 0.5093, 0.6069], ["O", 0.9893, 0.0234, 0.5681], ["Ba", 0.5908, 0.0203, 0.8177], ["O", 0.3297, 0.0881, 0.5685], ["O", 0.1787, 0.9592, 0.4722], ["O", 0.6258, 0.6664, 0.7419], ["Ba", 0.0291, 0.7733, 0.4445], ["O", 0.3897, 0.6012, 0.4734], ["O", 0.0751, 0.6222, 0.5623], ["O", 0.4541, 0.4754, 0.5609], ["Ba", 0.0222, 0.2377, 0.4273], ["Ba", 0.4669, 0.2496, 0.5802], ["O", 0.647, 0.9547, 0.5916], ["Ba", 0.1417, 0.137, 0.5963], ["O", 0.1507, 0.595, 0.9746], ["Ba", 0.6624, 0.9896, 0.6815], ["O", 0.4722, 0.928, 0.8666], ["Ba", 0.6983, 0.3159, 0.8331], ["O", 0.7764, 0.0777, 0.4915], ["Ba", 0.1872, 0.6875, 0.7611], ["Ba", 0.2357, 0.2471, 0.9306], ["Ba", 0.2658, 0.5734, 0.5893], ["Ba", 0.7884, 0.777, 0.9488], ["Ba", 0.0089, 0.0298, 0.9515], ["O", 0.3397, 0.5062, 0.8029], ["Ba", 0.9493, 0.284, 0.6829], ["Ba", 0.352, 0.0359, 0.5072], ["O", 0.7345, 0.5295, 0.6355], ["O", 0.4773, 0.1998, 0.643], ["Ba", 0.235, 0.9974, 0.4169], ["O", 0.9928, 0.2573, 0.4862], ["O", 0.6201, 0.9936, 0.7491], ["O", 0.7441, 0.7581, 0.8903], ["O", 0.3494, 0.76, 0.587], ["Ba", 0.5639, 0.6298, 0.685], ["O", 0.1873, 0.9834, 0.6396], ["O", 0.8042, 0.9759, 0.808], ["Ba", 0.3566, 0.3093, 0.8341], ["O", 0.4688, 0.0006, 0.4143], ["Ba", 0.497, 0.6381, 0.8169], ["O", 0.6911, 0.1302, 0.8742], ["O", 0.8813, 0.455, 0.5465], ["O", 0.147, 0.3916, 0.8912], ["O", 0.341, 0.8019, 0.7912], ["Ba", 0.4954, 0.448, 0.9206], ["Ba", 0.8048, 0.2284, 0.9215], ["O", 0.8799, 0.3732, 0.3876], ["O", 0.9679, 0.1028, 0.8959], ["Ba", 0.7934, 0.1082, 0.5967], ["Ba", 0.2798, 0.9137, 0.8395], ["O", 0.9828, 0.5717, 0.4688], ["O", 0.8492, 0.8359, 0.3899], ["O", 0.4093, 0.8389, 0.9707], ["O", 0.036, 0.5737, 0.8103], ["O", 0.3616, 0.0423, 0.7217], ["O", 0.2653, 0.7559, 0.4124], ["O", 0.6141, 0.3748, 0.72], ["O", 0.207, 0.768, 0.8751], ["O", 0.1099, 0.7898, 0.7106], ["Ba", 0.2529, 0.5329, 0.4333], ["Ba", 0.4633, 0.7791, 0.4428], ["Ba", 0.5298, 0.7667, 0.9013], ["Ba", 0.4962, 0.2319, 0.4328], ["O", 0.0924, 0.3234, 0.6372], ["Ba", 0.4206, 0.461, 0.7459], ["Ba", 0.4329, 0.9447, 0.6087], ["O", 0.9957, 0.4783, 0.7159], ["O", 0.4221, 0.228, 0.4872], ["Ba", 0.8339, 0.9601, 0.8685], ["O", 0.6933, 0.699, 0.5527], ["O", 0.6295, 0.6259, 0.3903], ["O", 0.5939, 0.1677, 0.9719]]}, "definitions": "The barrier for holes is the channel's valence edge less the insulator's, and that for electrons is the insulator's conduction edge less the channel's. By our own rule, the glass's valence edge passes over one filled level for every 20 anions, which in oxides usually puts it 0.2 to 0.7 eV under the highest, and with nitrogen can put it further. Its conduction edge passes over up to as many empty levels that are spread over fewer than ten atoms.", "run_times": ["r²SCAN and HSE06 on the channel's crystal in our DFT code (8 atoms): 28 s on 16 vCPUs (AMD EPYC).", "melt, quench and vibrations of the glass with PET-MAD, 6 runs (88 atoms): 935 to 1,506 s each on 4 vCPUs (AMD EPYC).", "r²SCAN relaxation of the glass in our DFT code, 6 runs (88 atoms): 201 to 2,735 s each on 16 vCPUs (AMD EPYC, Intel Xeon).", "levels of the glass in our DFT code, once with HSE06 and twice with dielectric-dependent PBE0, 6 runs (88 atoms): 299 to 526 s each on 16 vCPUs (AMD EPYC, Intel Xeon).", "melt and quench of the insulator on the channel with PET-MAD, 10 runs (222 atoms): 488 to 3,494 s each on 16 vCPUs (AMD EPYC, Intel Xeon).", "r²SCAN relaxation of the stack in our DFT code, 10 runs (222 atoms): 439 to 850 s each on 16 vCPUs (AMD EPYC, Intel Xeon)."]}